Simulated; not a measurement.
{"film": "amorphous In–Ga–Zn oxide (In:Ga:Zn = 1:3:6)", "defect": "an oxygen vacancy", "method": "Plane-wave PAW DFT in VASP 6.6.1, with the potentials In_d, Ga_d_GW, Zn, O and H, at 450 eV, in a periodic amorphous cell of about 72 metal atoms, made self-consistent at the one k-point (¼, ¼, ¼). Each run begins with a rough one in PBEsol, which in a charged cell gives a BRMIX warning, as it starts from neutral atoms. Every run is a single point at a structure that r²SCAN relaxed in our DFT code, in a cell that a learned potential had quenched. A defect's structure is a minimum from a search about one site. It needn't be the lowest there, nor its charge the stable one. The cell has one defect for about 100 O, and a uniform background cancels any charge. Its O are matched to the perfect film's by the least movement, which also names any vacant site, and a distance from the defect is from the nearest of that site and its H. The O K edge is the absorption of X-rays by one O's 1s electron, in the dipole approximation, as the mean of three polarisations. The cell is made self-consistent, without spin, with a whole 1s electron or half of one taken from that O and from the cell, in the meta-GGA r²SCAN or LAK. With that density held, the empty levels are found at four special k-points. A line's energy is its level, plus the cost in total energy of the whole hole in the same functional, plus one constant for each method, which puts crystalline ZnO's highest peak at 537.6 eV, the median of seven published spectra, which span 1.1 eV. Lines are Gaussians, 1 eV wide at half height, and there are no vibrations or excitations of a second electron. Everything is for 528 to 548 eV. The edge is where the cross-section first reaches 0.25 Mb, the mean energy is weighted by it, and a peak is a maximum that stands out by 3% of the highest. An initial-state shift is the depth of r²SCAN's 1s level with no hole, less the mean in the perfect cell. For that, the levels of the half of the atoms that lie furthest from the defect are aligned with the perfect cell's. The O is the hydroxyl's, or at a vacancy the one within 4 Å whose level the vacancy changes most, up or down. It's compared with the O at the same site of the perfect film. A film's spectrum would be the mean over all its O. The initial-state shifts aren't corrected for the charged defect's periodic images or background. In, Ga and Zn count as bonded to O within 2.65, 2.35 and 2.5 Å, and to H within 2.45, 2.2 and 2.25, and H to O within 1.3.", "film's_making": "The film is modelled by 8 cubic, periodic and stoichiometric cells of 154 atoms, with no surface and no hydrogen of their own. A learned potential cooled each from a melt, at 10 K/ps from 1,900 to 700 K, at no pressure. r²SCAN relaxed the cells to zero pressure, though a cube keeps a shear stress of about 1 GPa, and aged them: it put a vacancy (neutral, and +2) or a proton at each O, or a hydride beside each metal atom, relaxed, undid that and relaxed again, and kept any form that was over 0.04 eV lower with no O–O or metal–metal bond. A wider search can still find lower ones. A sputtered or ALD film isn't made so, and its structure may differ.", "known_errors": "At three sites in r²SCAN with a whole hole, a 3×3×3 mesh in place of the four k-points changed the cross-section by 1% on average, and moved the edge and peaks by at most 0.1 eV, though a faint peak can come or go. No larger cell was tried, and no second code has repeated a spectrum.", "lab_check": "Six measured peaks of crystalline β-Ga₂O₃, In₂O₃ and Mg(OH)₂ were compared with our nearest ones. On the scale that we had fixed beforehand, from the highest peaks of ZnO and MgO, r²SCAN's with a whole hole were 1.0 eV off on average, or 30% of the peaks' spacing, which misses our bar of 15%. That matched different peaks of MgO, so after seeing the spectra we set the scale here on ZnO alone. On it the miss is 0.5 eV (15%) with a whole hole in either functional, which is no fresh test. Half a hole does as well on the oxides, but gives no separate first peak in the hydroxide. The heights weren't checked, and we found no measured spectrum of a film like these or of a defect.", "series": "O K edges: oxygen vacancies in amorphous In–Ga–Zn oxide (In:Ga:Zn = 1:3:6)", "cell": {"name": "cell 8, site 103", "atoms_with_no_defect": "In7 Ga21 Zn42 O84", "side_Å": 12.48, "film's_density_g/cm³": 5.44}, "charge": "+2", "metals_about_the_vacant_site_in_the_perfect_film": "Ga2Zn", "atoms_within_4_Å_of_the_defect_or_described_below,_by_their_numbers_in_this_cell,_xyz_in_Å": "the vacant site: 0.00 0.00 0.00; Ga 16: -0.53 -0.95 1.18; O 77: 0.42 1.14 -1.39; O 120: -1.25 -1.41 -0.49; Ga 19: -0.74 -0.22 -1.84; O 151: -0.31 0.93 1.74; Zn 40: 1.50 1.41 1.24; O 115: 1.06 -1.87 1.26; O 133: -2.28 0.92 -1.88; Ga 26: 2.08 1.80 -1.75; Zn 55: -1.14 2.57 -1.71; Zn 53: -2.17 2.27 1.12; O 102: -1.28 -1.68 2.62; O 86: 2.09 2.65 -0.08; O 82: -0.23 -1.07 -3.32; Ga 10: 2.72 -1.24 1.83; O 129: 2.60 0.49 2.41; O 100: -3.35 0.84 1.12; O 113: -1.25 3.50 -0.02; Ga 24: -2.49 -2.68 -1.23; Ga 17: -0.60 1.83 3.44", "about_this_form": ["The film doesn't go back once this defect is undone, so its changes include a lasting rearrangement."], "O": "atom 151", "is": "the most changed O within 4 Å", "neighbours_(and_how_many_O_each_metal_has)": "Zn at 1.94 Å (3 O), Ga at 1.94 Å (4 O), Ga at 1.97 Å (4 O), Zn at 2.37 Å (4 O)", "from_the_defect_Å": 2.0, "in_the_perfect_film": "Ga at 1.80 Å (4 O), Zn at 1.89 Å (4 O), Zn at 1.95 Å (4 O)", "moved_from_there_Å": 1.17, "initial-state_shift_in_r²SCAN_eV": 1.09, "of_which_the_change_from_the_perfect_film_eV": 1.58, "absorption_in_the_perfect_film": {"cross-section_in_Mb_at_every_0.5_eV_from_528_eV": {"r²SCAN, whole hole": "0.00 0.00 0.00 0.00 0.00 0.01 0.03 0.08 0.17 0.30 0.49 0.67 0.81 0.95 1.04 0.93 0.81 0.72 0.75 0.90 0.91 0.78 0.63 0.55 0.51 0.52 0.57 0.53 0.42 0.38 0.42 0.43 0.43 0.41 0.38 0.41 0.43 0.40 0.37 0.35 0.34", "r²SCAN, half a hole": "0.00 0.00 0.00 0.00 0.01 0.02 0.06 0.12 0.19 0.28 0.42 0.54 0.68 0.90 1.01 0.96 0.86 0.82 0.95 1.08 1.05 0.93 0.82 0.71 0.65 0.68 0.70 0.60 0.53 0.55 0.55 0.53 0.52 0.48 0.49 0.51 0.49 0.45 0.41 0.40 0.43", "LAK, whole hole": "0.00 0.00 0.00 0.00 0.00 0.01 0.04 0.10 0.19 0.33 0.51 0.67 0.79 0.95 1.03 0.91 0.78 0.69 0.73 0.85 0.85 0.72 0.60 0.53 0.49 0.50 0.53 0.50 0.40 0.38 0.41 0.42 0.42 0.40 0.38 0.39 0.41 0.39 0.36 0.34 0.34"}, "peaks_in_eV_(and_Mb)": {"r²SCAN, whole hole": "534.9 (1.04), 537.8 (0.93), 541.1 (0.57), 543.5 (0.43), 545.9 (0.43)", "r²SCAN, half a hole": "535.0 (1.01), 537.6 (1.09), 540.8 (0.70), 545.5 (0.51)", "LAK, whole hole": "534.9 (1.03), 537.7 (0.88), 541.1 (0.53), 543.5 (0.42), 546.0 (0.41)"}, "edge_eV": {"r²SCAN, whole hole": 532.32, "r²SCAN, half a hole": 532.35, "LAK, whole hole": 532.23}, "mean_energy_eV": {"r²SCAN, whole hole": 538.92, "r²SCAN, half a hole": 539.25, "LAK, whole hole": 538.85}}, "absorption_with_the_defect": {"cross-section_in_Mb_at_every_0.5_eV_from_528_eV": {"r²SCAN, whole hole": "0.00 0.00 0.00 0.00 0.00 0.00 0.00 0.03 0.08 0.28 0.72 1.08 1.21 1.14 0.98 0.83 0.80 0.87 0.93 0.94 0.86 0.73 0.68 0.65 0.63 0.56 0.47 0.41 0.35 0.32 0.30 0.27 0.26 0.27 0.29 0.29 0.27 0.26 0.25 0.25 0.27", "r²SCAN, half a hole": "0.00 0.00 0.00 0.00 0.00 0.00 0.01 0.04 0.13 0.32 0.57 0.86 1.07 1.06 0.96 0.94 1.05 1.16 1.18 1.12 1.01 0.96 0.93 0.88 0.86 0.78 0.69 0.58 0.49 0.42 0.37 0.34 0.34 0.36 0.34 0.33 0.30 0.28 0.28 0.28 0.33", "LAK, whole hole": "0.00 0.00 0.00 0.00 0.00 0.00 0.01 0.03 0.10 0.35 0.79 1.08 1.16 1.05 0.93 0.81 0.80 0.86 0.91 0.92 0.83 0.69 0.64 0.62 0.59 0.53 0.45 0.40 0.35 0.32 0.29 0.27 0.26 0.27 0.30 0.29 0.27 0.25 0.24 0.24 0.26"}, "peaks_in_eV_(and_Mb)": {"r²SCAN, whole hole": "534.0 (1.22), 537.4 (0.95)", "r²SCAN, half a hole": "534.2 (1.09), 536.9 (1.18)", "LAK, whole hole": "533.9 (1.16), 537.4 (0.92), 545.1 (0.30)"}, "edge_eV": {"r²SCAN, whole hole": 532.45, "r²SCAN, half a hole": 532.34, "LAK, whole hole": 532.36}, "mean_energy_eV": {"r²SCAN, whole hole": 538.13, "r²SCAN, half a hole": 538.49, "LAK, whole hole": 538.09}}, "change_from_the_perfect_film_eV": {"edge": {"r²SCAN, whole hole": 0.13, "r²SCAN, half a hole": 0.0, "LAK, whole hole": 0.13}, "mean energy": {"r²SCAN, whole hole": -0.78, "r²SCAN, half a hole": -0.76, "LAK, whole hole": -0.76}}, "run_times": ["r²SCAN ground state, with core levels and field gradients, in VASP, 2 runs (153 to 154 atoms): 482 to 494 s each on 16 vCPUs (AMD EPYC).", "r²SCAN single point with a core hole, and its absorption at that density, in VASP, 2 runs (153 to 154 atoms): 1,147 to 1,248 s each on 16 vCPUs (AMD EPYC).", "r²SCAN single point with half a core hole, and its absorption at that density, in VASP, 2 runs (153 to 154 atoms): 1,666 to 2,507 s each on 16 vCPUs (Intel Xeon).", "LAK single point with a core hole, and its absorption at that density, in VASP, 2 runs (153 to 154 atoms): 1,238 to 1,648 s each on 16 vCPUs (Intel Xeon).", "LAK ground state, with core levels and field gradients, in VASP, 2 runs (153 to 154 atoms): 524 to 692 s each on 16 vCPUs (AMD EPYC)."]}